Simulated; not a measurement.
{"series": "Reduction of Mn(III) with n × fluoride, at a net charge of +3 − n, to Mn(II), with no proton", "what_changes": "the number of ligands, n", "about": "These values are gathered from the members' own records, and the series may have further members that aren't given here. A pair of members is compared in the methods that have both. The methods disagree on it if two put it in opposite orders, each by more than any stated margin, and it's otherwise too close to tell if one is within that margin. Signs are counted likewise. A percentage is null where the mean size is within the margin. Agreement between methods doesn't show that they're right.", "quantities": [{"quantity": "standard potential against the hydrogen electrode, in V, with 12 outer waters", "methods_and_checks": ["Single points in def2-TZVPD and SMD water, with any CCSD(T) in a local approximation (DLPNO) and near its basis limit, on B3LYP-D4's structures and vibrations of the lowest forms that a learned potential proposed, at 25 °C. Any CCSD(T) has ωB97M-V's outer waters. All methods share their arrangements, which scatter by about 6 kJ/mol a solute, so small differences between members may be chance. Against 76 potentials that were measured, or follow from measured constants, ωB97M-V's values with 12 outer waters were 0.20 V off on average (34% of their mean size), with a mean error of +0.12. The other methods' average misses were: PBE0-D3(BJ) 0.19, r²SCAN-D4 0.31, CCSD(T) 0.08 (on 12). Between like-charged cases that differ only in the ion or the ligand, the 104 changes were off by 35% of their measured mean size, and 96% of the 83 of 0.2 V or more had the right sign. Within one oxidation state, the 46 changes were off by 14% of their measured mean size, and 100% of the 35 of 0.2 V or more had the right sign. The check of ωB97M-V, whose marks were 0.3 V, 50% and 85%, was passed."], "members": [{"member": "n = 1", "note": "[MnF(H₂O)₅]²⁺ + e⁻ ⇌ [MnF(H₂O)₅]⁺.", "ωB97M-V": 1.35, "PBE0-D3(BJ)": 1.31, "r²SCAN-D4": 0.8}, {"member": "n = 2", "note": "[MnF₂(H₂O)₄]⁺ + e⁻ ⇌ [MnF₂(H₂O)₄].", "ωB97M-V": 1.03, "PBE0-D3(BJ)": 1.05, "r²SCAN-D4": 0.51}, {"member": "n = 3", "note": "[MnF₃(H₂O)₃] + e⁻ ⇌ [MnF₃(H₂O)₃]⁻.", "ωB97M-V": 0.7, "PBE0-D3(BJ)": 0.68, "r²SCAN-D4": 0.2}, {"member": "n = 4", "note": "[MnF₄(H₂O)₂]⁻ + e⁻ ⇌ [MnF₄(H₂O)₂]²⁻.", "ωB97M-V": 0.52, "PBE0-D3(BJ)": 0.49, "r²SCAN-D4": -0.04}], "agreement": {"margin": 0.05, "all methods": {"on_each_member's_sign": {"agree": 3, "disagree": 0, "too_close_to_tell": 1}, "on_each_pair's_order": {"agree": 6, "disagree": 0}}, "PBE0-D3(BJ) against ωB97M-V": {"on_each_member's_sign": {"agree": 4, "disagree": 0}, "on_each_pair's_order": {"agree": 6, "disagree": 0}, "mean_difference": -0.0175, "mean_absolute_difference_as_percent_of_the_mean_size": 3.1, "mean_absolute_difference_in_changes_between_members_as_percent_of_their_mean_size": 6.7}, "r²SCAN-D4 against ωB97M-V": {"on_each_member's_sign": {"agree": 3, "disagree": 0, "too_close_to_tell": 1}, "on_each_pair's_order": {"agree": 6, "disagree": 0}, "mean_difference": -0.532, "mean_absolute_difference_as_percent_of_the_mean_size": 59.2, "mean_absolute_difference_in_changes_between_members_as_percent_of_their_mean_size": 7.4}}}, {"quantity": "standard potential against the hydrogen electrode, in V, with no outer waters", "methods_and_checks": ["Single points in def2-TZVPD and SMD water, with any CCSD(T) in a local approximation (DLPNO) and near its basis limit, on B3LYP-D4's structures and vibrations of the lowest forms that a learned potential proposed, at 25 °C. Each species' form was chosen by ωB97M-V, allowing for outer waters, and so needn't be its lowest without them, or in another method. Against 76 potentials that were measured, or follow from measured constants, ωB97M-V's values with no outer waters were 0.47 V off on average (83% of their mean size), with a mean error of +0.43. The other methods' average misses were: PBE0-D3(BJ) 0.36, r²SCAN-D4 0.27, LC-ωPBE-D3(BJ) 0.44, CCSD(T) 0.29 (on 12). Between like-charged cases that differ only in the ion or the ligand, the 104 changes were off by 29% of their measured mean size, and 99% of the 83 of 0.2 V or more had the right sign. Within one oxidation state, the 46 changes were off by 18% of their measured mean size, and 100% of the 35 of 0.2 V or more had the right sign. The check of ωB97M-V, whose marks were 0.3 V, 50% and 85%, was missed."], "members": [{"member": "n = 1", "note": "[MnF(H₂O)₅]²⁺ + e⁻ ⇌ [MnF(H₂O)₅]⁺.", "ωB97M-V": 1.73, "PBE0-D3(BJ)": 1.5, "r²SCAN-D4": 1.0, "LC-ωPBE-D3(BJ)": 1.55}, {"member": "n = 2", "note": "[MnF₂(H₂O)₄]⁺ + e⁻ ⇌ [MnF₂(H₂O)₄].", "ωB97M-V": 0.87, "PBE0-D3(BJ)": 0.63, "r²SCAN-D4": 0.13, "LC-ωPBE-D3(BJ)": 0.7}, {"member": "n = 3", "note": "[MnF₃(H₂O)₃] + e⁻ ⇌ [MnF₃(H₂O)₃]⁻.", "ωB97M-V": 0.31, "PBE0-D3(BJ)": 0.08, "r²SCAN-D4": -0.41, "LC-ωPBE-D3(BJ)": 0.12}, {"member": "n = 4", "note": "[MnF₄(H₂O)₂]⁻ + e⁻ ⇌ [MnF₄]²⁻ + 2 H₂O.", "ωB97M-V": 0.13, "PBE0-D3(BJ)": -0.05, "r²SCAN-D4": -0.67, "LC-ωPBE-D3(BJ)": 0.07}], "agreement": {"margin": 0.05, "all methods": {"on_each_member's_sign": {"agree": 2, "disagree": 2}, "on_each_pair's_order": {"agree": 5, "disagree": 0, "too_close_to_tell": 1}}, "PBE0-D3(BJ) against ωB97M-V": {"on_each_member's_sign": {"agree": 3, "disagree": 0, "too_close_to_tell": 1}, "on_each_pair's_order": {"agree": 6, "disagree": 0}, "mean_difference": -0.22, "mean_absolute_difference_as_percent_of_the_mean_size": 28.9, "mean_absolute_difference_in_changes_between_members_as_percent_of_their_mean_size": 3.4}, "r²SCAN-D4 against ωB97M-V": {"on_each_member's_sign": {"agree": 2, "disagree": 2}, "on_each_pair's_order": {"agree": 6, "disagree": 0}, "mean_difference": -0.748, "mean_absolute_difference_as_percent_of_the_mean_size": 98.4, "mean_absolute_difference_in_changes_between_members_as_percent_of_their_mean_size": 4.7}, "LC-ωPBE-D3(BJ) against ωB97M-V": {"on_each_member's_sign": {"agree": 4, "disagree": 0}, "on_each_pair's_order": {"agree": 5, "disagree": 0, "too_close_to_tell": 1}, "mean_difference": -0.15, "mean_absolute_difference_as_percent_of_the_mean_size": 19.7, "mean_absolute_difference_in_changes_between_members_as_percent_of_their_mean_size": 7.5}}}]}